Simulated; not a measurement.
{"reaction": "TeH(OSiMe3) → Te + SiMe3(OH)", "what": "Reductive elimination of H–OSiMe3 from hydrido(trimethylsiloxo)tellurium, in the gas", "ligands": {"OSiMe3": "trimethylsiloxo"}, "about": "Each species is calculated as one uncharged molecule in vacuum, in its lowest form found, whatever its form in a real solid, liquid or vapour. Molecules are chosen to fill series, and some have never been made.", "series": ["Reductive elimination of H–OSiMe3 from MH(OSiMe3), in the gas", "Reductive elimination of H–X from TeHX, in the gas"], "method": {"program": "The DFT code, in Gaussian basis sets, with all electrons and scalar relativity (X2C).", "structures": "Shapes, conformers and spins were searched with the learned potential OrbMol-v2. The lowest few of each spin were then relaxed in PBE0-D3(BJ), which also gave the harmonic vibrations. That used x2c-TZVPPall on C and H, and the energies' basis on other atoms.", "energies": "Single points on those structures, each with a search for lower electronic states, in x2c-TZVPPall (quadruple zeta from K on) with added diffuse functions, and with no counterpoise correction. Open shells are unrestricted, and so is a singlet where that lowers it. Each species has the spin that is lowest in ωB97M-V, which is the main method. ωB97M(2) is a double hybrid.", "CCSD(T)": "On restricted Hartree–Fock orbitals, in x2c-TZVPPall, plus MP2's change on going to x2c-QZVPPall with added diffuse functions. Hf to Hg instead have cc-pwCVTZ-PP and cc-pwCVQZ-PP, with core potentials. The valence is correlated, with any shells just under it, and the rest is frozen. It isn't extrapolated to a complete basis.", "thermal_terms": "An ideal gas at 1 bar, of rigid rotors with PBE0-D3(BJ)'s unscaled harmonic vibrations. The entropy of modes under about 100 cm⁻¹ is damped by Grimme's formula. Only one conformer counts, so entropies and free energies of floppy molecules are rough. All the methods share these terms, and the spin–orbit shift.", "charges_and_bond_orders": "Intrinsic charges and spin populations come from the DFT code's own form of intrinsic atomic orbitals, and bond orders are Wiberg–Mayer indices in similar orbitals.", "spin_orbit_coupling": "Only degenerate radicals' first-order lowering is counted, from their PBE0 orbitals, or for a free atom from the DFT code's built-in PBE atom."}, "check_against_measurements": "This reaction counts as unchecked, as the check had too few cases like it. On 16 measured enthalpies of reductive elimination (of H2, CH4, SiH4 or a halogen, mostly from groups 13 and 14), ωB97M-V is off by a mean of 11 kJ/mol (3.7%), and passes the marks that were set beforehand.", "check_of_the_search": "Of 139 random reactions that were searched again, with 2.5 times the effort and other random starts, 0 of 263 species and 2 of 32 saddles came out over 4 kJ/mol lower. The largest fall in a barrier was 41 kJ/mol (13%). The reaction enthalpies moved by a mean of 0.1 kJ/mol (0.04%). That leaves out 1 whose repeat hadn't ended.", "doubts": ["Te has a degenerate ground state, whose spin–orbit lowering (about 27 kJ/mol to first order) is treated only roughly, and may be missed in part or wholly. Every method shares that error."], "products_less_reactants": {"enthalpy_at_298_K_kJ_per_mol": {"ωB97M-V": 38.9, "PBE0-D3(BJ)": 46.9, "r²SCAN-D4": 46.3, "ωB97M(2)": 48.3, "CCSD(T)": 41.3}, "agreement": "The 5 values agree on its sign. They span 9 kJ/mol, or 24% of ωB97M-V's.", "its_parts_kJ_per_mol": {"ωB97M-V electronic energy": 56.5, "spin–orbit shift": -26.6, "PBE0-D3(BJ) zero-point energy": 8.0, "heating to 298 K": 1.1}, "PBE0-D3(BJ)_entropy_at_298_K_J_per_mol_K": 118, "ωB97M-V_Gibbs_energy_at_1_bar_kJ_per_mol": {"298 K": 4, "500 K": -22, "700 K": -47}, "D3(BJ)_dispersion's_part_of_PBE0's_value_kJ_per_mol": 11.3}, "barrier": {"path": "One step, in the reactant's spin, in which a hydrogen moves from the centre to the ligand, which leaves. No other mechanism was searched, and one may be faster. No saddle in the product's spin was searched, nor the crossing to it, so the real rate may be higher or lower by powers of ten.", "search": "It's the lowest found in 24 tries with the learned potential OrbMol-v2, refined in PBE0-D3(BJ). Only the potential's own saddle, which lies close by, was followed downhill to both sides.", "check_against_measurements": "This reaction counts as unchecked, as the check had too few cases like it. A check on 9 measured activation energies (of β-hydride elimination from alkyls of B, Al and Ga, and of the decay of SiH4, Si2H6 and GeH4) missed its marks, as only 5 gave a saddle in PBE0. With ωB97M-V added for such saddles, 9 of the same cases give one, and ωB97M-V is off by a mean of 10 kJ/mol (6.3%), and most on Si2H6, whose saddle lies under its products. Its changes between like molecules are 83% off, and too few are clear for a verdict.", "notes": ["The saddle is a singlet, and leads to products of that spin or to their complex. Reaching the triplet product needs a change of spin, and a saddle in that spin may lie lower."], "from_the_separate_reactants_to_the_saddle_without_tunnelling": {"enthalpy_at_298_K_kJ_per_mol": {"ωB97M-V": 170.9, "PBE0-D3(BJ)": 163.0, "r²SCAN-D4": 157.3, "ωB97M(2)": 166.8, "CCSD(T)": 163.9}, "agreement": "The 5 values agree on its sign. They span 14 kJ/mol, or 8% of ωB97M-V's.", "its_parts_kJ_per_mol": {"ωB97M-V electronic energy": 181.2, "spin–orbit shift": -4.3, "PBE0-D3(BJ) zero-point energy": -5.2, "heating to 298 K": -0.8}, "PBE0-D3(BJ)_entropy_at_298_K_J_per_mol_K": -5, "ωB97M-V_Gibbs_energy_at_1_bar_kJ_per_mol": {"298 K": 172, "500 K": 174, "700 K": 175}, "D3(BJ)_dispersion's_part_of_PBE0's_value_kJ_per_mol": -0.4}, "saddle_in_PBE0-D3(BJ)": {"imaginary_wavenumber_cm⁻¹": 1533, "breaking": [{"bond": "Te–H", "length_Å": 1.755, "order": 0.67}, {"bond": "Te–O", "length_Å": 2.135, "order": 0.79}], "forming": [{"bond": "O–H", "length_Å": 1.385, "order": 0.27}], "moving_hydrogen's_intrinsic_charge_e": 0.22, "centre's_intrinsic_charge_e": 0.09, "atoms_Å": "Te 0.000 0.000 0.000; H 0.469 -1.407 0.939; C 0.456 -4.744 -0.975; Si 0.885 -2.949 -1.228; C 0.413 -2.358 -2.930; C 2.686 -2.628 -0.877; O -0.079 -2.131 -0.107; H 1.024 -5.374 -1.664; H -0.607 -4.921 -1.149; H 0.690 -5.061 0.043; H 0.989 -2.890 -3.692; H -0.647 -2.532 -3.126; H 0.614 -1.291 -3.048; H 2.923 -1.567 -0.977; H 3.314 -3.184 -1.577; H 2.953 -2.943 0.134"}}, "rates": {"method": "Transition-state theory for this one path, with no tunnelling or recrossing. It's capped where the step or its reverse would outrun the collisions of hard spheres 5 Å across. No saddle in the product's spin was searched, nor the crossing to it, so the real rate may be higher or lower by powers of ten. It's the forward rate alone, in the high-pressure limit, so a small molecule at a reactor's pressure can be far slower, and a surface far faster. The rates aren't checked against measurements, and an error of 10 kJ/mol changes one 8-fold at 300 °C. The methods share their entropies, whose error can be tenfold too, and isn't in the spread.", "200 °C": {"log10_of_the_rate_per_s": {"ωB97M-V": -6.2, "PBE0-D3(BJ)": -5.3, "r²SCAN-D4": -4.7, "ωB97M(2)": -5.7, "CCSD(T)": -5.4}, "spread_across_methods_in_powers_of_ten": 1.5, "in_ωB97M-V": {"set_by": "the saddle", "ΔH_kJ_per_mol": 170, "log10_of_the_prefactor_of_exp(−ΔH/RT)_per_s": 12.6}}, "300 °C": {"log10_of_the_rate_per_s": {"ωB97M-V": -2.8, "PBE0-D3(BJ)": -2.1, "r²SCAN-D4": -1.6, "ωB97M(2)": -2.4, "CCSD(T)": -2.2}, "spread_across_methods_in_powers_of_ten": 1.2, "in_ωB97M-V": {"set_by": "the saddle", "ΔH_kJ_per_mol": 170, "log10_of_the_prefactor_of_exp(−ΔH/RT)_per_s": 12.7}}, "400 °C": {"log10_of_the_rate_per_s": {"ωB97M-V": -0.4, "PBE0-D3(BJ)": 0.2, "r²SCAN-D4": 0.6, "ωB97M(2)": -0.1, "CCSD(T)": 0.1}, "spread_across_methods_in_powers_of_ten": 1.1, "in_ωB97M-V": {"set_by": "the saddle", "ΔH_kJ_per_mol": 169, "log10_of_the_prefactor_of_exp(−ΔH/RT)_per_s": 12.7}}}, "species": [{"species": "TeH(OSiMe3)", "name": "hydrido(trimethylsiloxo)tellurium", "formula": "C3H10OSiTe", "spin": "singlet", "starts_relaxed": {"by the learned potential": 32, "by DFT, until clearly higher": 1}, "in_PBE0-D3(BJ)": {"bonds_to_the_centre": [{"ligand": "H", "count": 1, "distances_Å": {"Te–H": 1.666}, "bond_order": 0.96, "relaxed_force_constant_N_per_m": 262, "ligand's_intrinsic_charge_e": -0.03}, {"ligand": "OSiMe3", "count": 1, "distances_Å": {"Te–O": 1.95}, "bond_order": 0.81, "relaxed_force_constant_N_per_m": 329, "ligand's_intrinsic_charge_e": -0.43}], "angles_degrees": {"H–Te–O": [95]}, "centre's_charge_e": {"intrinsic": 0.47, "Bader": 0.8}, "dipole_moment_D": 1.04, "highest_filled_level_eV": -6.19, "orbital_gap_eV": 4.52, "zero_point_energy_kJ_per_mol": 318.9, "entropy_at_298_K_J_per_mol_K": 434, "strongest_harmonic_infrared_bands_[cm⁻¹,km/mol]": [[860, 187], [910, 472], [1273, 130], [2113, 56], [3130, 42]], "atoms_Å": "Te 0.000 0.000 0.000; H -1.151 -1.204 0.062; C 0.345 -2.526 -2.826; Si 0.831 -0.732 -3.003; C 0.379 -0.077 -4.687; C 2.656 -0.526 -2.669; O -0.054 0.201 -1.939; H 0.875 -3.142 -3.556; H -0.727 -2.660 -2.989; H 0.588 -2.907 -1.832; H 0.912 -0.621 -5.470; H -0.692 -0.181 -4.871; H 0.635 0.981 -4.774; H 2.955 0.520 -2.760; H 3.247 -1.108 -3.381; H 2.915 -0.868 -1.664"}}, {"species": "Te", "name": "tellurium atom", "formula": "Te", "spin": "triplet", "⟨S²⟩_in_ωB97M-V": 2.003, "spins_tried": ["singlet", "triplet"], "electronic_energies_of_other_low_spins_over_this_one_kJ_per_mol": {"broken-symmetry singlet (a mixture of spins, with ⟨S²⟩ = 1.01 in ωB97M-V)": {"ωB97M-V": 29.7, "PBE0-D3(BJ)": 32.4, "r²SCAN-D4": 31.2, "ωB97M(2)": 35.5}}, "in_PBE0-D3(BJ)": {"centre's_intrinsic_spin_population": 2.0, "dipole_moment_D": 0.0, "highest_filled_level_eV": -6.29, "orbital_gap_eV": 2.26, "zero_point_energy_kJ_per_mol": 0.0, "entropy_at_298_K_J_per_mol_K": 183, "atoms_Å": "Te 0.000 0.000 0.000"}}, {"species": "SiMe3(OH)", "name": "trimethylsilanol", "formula": "C3H10OSi", "smiles": "C[Si](C)(C)O", "spin": "singlet"}], "run_times": ["search over shapes, conformers and spins, with the learned potential OrbMol-v2, 2 runs (15 to 16 atoms): 25 to 68 s each on 4 vCPUs (AMD EPYC).", "PBE0-D3(BJ) relaxations and vibrations, in the DFT code (16 atoms): 128 s on 8 vCPUs (AMD EPYC).", "single points in four functionals, with PBE0's charges and bond orders, in the DFT code, 2 runs (16 atoms): 174 to 204 s each on 8 vCPUs (AMD EPYC).", "PBE0-D3(BJ) relaxations and vibrations, in the DFT code, 2 runs (1 to 15 atoms): 31 to 84 s each on 4 vCPUs (AMD EPYC).", "single points in four functionals, with PBE0's charges and bond orders, in the DFT code, 3 runs (1 to 15 atoms): 12 to 85 s each on 4 vCPUs (AMD EPYC).", "PBE0 single points without and with spin–orbit coupling, in the DFT code, 4 runs (1 to 16 atoms): 6 to 40 s each on 4 vCPUs (AMD EPYC).", "CCSD(T) in a triple-zeta basis, and MP2 in a quadruple-zeta one, in the DFT code, 3 runs (15 to 16 atoms): 52 to 199 s each on 16 vCPUs (AMD EPYC, Intel Xeon).", "CCSD(T) in a triple-zeta basis, and MP2 in a quadruple-zeta one, in the DFT code (1 atoms): 10 s on 4 vCPUs (AMD EPYC).", "search for the saddle point, with the learned potential OrbMol-v2 (16 atoms): 110 s on 4 vCPUs (Intel Xeon).", "PBE0-D3(BJ) saddle search and vibrations, in the DFT code (16 atoms): 90 s on 8 vCPUs (AMD EPYC)."]}